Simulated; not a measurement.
{"material": "amorphous B₂Si₂O₇ on GaN", "family": "amorphous insulators on GaN and silicon carbide", "design": {"channel": "GaN", "host": "B", "guest": "Si", "share": 0.5, "nitrogen": 0}, "what": "one cell of amorphous B₂Si₂O₇", "formula": "B22O77Si22", "method": "Quenched from the melt with the learned potential PET-MAD, which also gave the vibrations, and relaxed with its cell in r²SCAN (our DFT code). The gap with vibrations is from one snapshot, so its difference from the gap at rest is noisy. A gap is at Γ. It passes over one filled level for every 20 anions, and up to as many empty ones that are spread over fewer than ten atoms. The optical permittivity is from r²SCAN in VASP.", "check_against_measurements": {"summary": "Barriers for holes were compared with 18 photoemission values from three groups, mostly of simple oxides on GaN. A change of insulator within one group's values was 0.63 eV off, against 1.03 eV for predicting no change, but among the metal oxides alone it was hardly better than predicting no change. Barriers for electrons failed the same check (1.6 eV off, no better than no change), and oxynitrides, the interface's own dipole and the other properties are unchecked.", "properties": {"barrier for holes": {"bar": "missed, with an error in a change of 0.63 eV, where 0.5 was allowed and predicting no change gives 1.03", "least_change_taken_as_resolved": "0.65 eV"}}, "failed": {"barrier for electrons": "an error in a change of 1.63 eV, against a bar of 0.50 and 1.60 for predicting no change"}}, "known_limit": "Against 12 measured cases on GaN and SiC, ten of this method's conduction edges were within about 0.8 eV, as often high as low. MgO's was about 3 eV too low, and that of an oxide of Al and Ti 1.5 eV too high. So a change in the barrier for electrons between insulators was no better than predicting none.", "caveats": ["By our own rule, a cell is partly crystallised if its cations' strongest Bragg peak is over half a perfect crystal's. Glassy ones have 0.15 to 0.4 of it, and some lie between.", "The hybrid's gaps of these glasses can miss those of real films by about 2 eV either way. Silica's is 9.9 eV against a measured 8.9 (Afanas'ev and Stesmans, 2000), and MgO's barriers on GaN are 2.3 eV for holes and 0.1 for electrons, against a measured 1.2 and 2.8 (Supardan and colleagues, 2019)."], "quench_ps": 13.8, "partly_crystallised": false, "density_g_cm3": 1.787, "optical_permittivity_zz": 1.951, "gap_ev": {"r2scan": 6.637, "hse06": 7.679, "dielectric_dependent_pbe0": 11.083, "dielectric_dependent_pbe0_with_vibrations": 10.756}, "cations": {"B": {"anions_around": 2.955, "median_bond_angstrom": 1.367}, "Si": {"anions_around": 4.0, "median_bond_angstrom": 1.62}}, "largest_force_left_ev_angstrom": 0.019, "structure_from_learned_potential": {"lattice_angstrom": [[12.4, 0.0, 0.0], [0.0, 12.4, 0.0], [0.0, 0.0, 12.4]], "sites_fractional": [["O", 0.7022, 0.4756, 0.5174], ["O", 0.3972, 0.4251, 0.6058], ["O", 0.7878, 0.2335, 0.2374], ["O", 0.268, 0.8232, 0.7338], ["O", 0.9523, 0.1404, 0.3286], ["O", 0.7038, 0.3016, 0.0587], ["O", 0.8996, 0.631, 0.1678], ["Si", 0.1678, 0.7924, 0.6558], ["O", 0.4044, 0.9099, 0.8358], ["O", 0.2683, 0.1629, 0.8572], ["O", 0.6183, 0.3653, 0.2383], ["O", 0.4458, 0.2835, 0.3167], ["O", 0.5402, 0.4088, 0.4334], ["O", 0.2492, 0.0634, 0.2186], ["B", 0.98, 0.562, 0.8758], ["O", 0.0943, 0.4834, 0.6566], ["Si", 0.8883, 0.0665, 0.4168], ["B", 0.2322, 0.0989, 0.5056], ["O", 0.0077, 0.6718, 0.8821], ["Si", 0.8699, 0.3813, 0.844], ["O", 0.2205, 0.4151, 0.1678], ["Si", 0.2797, 0.6142, 0.3886], ["Si", 0.3248, 0.4969, 0.1777], ["B", 0.8582, 0.9463, 0.2411], ["Si", 0.9959, 0.326, 0.0594], ["O", 0.9669, 0.5118, 0.3284], ["B", 0.2102, 0.3646, 0.0694], ["O", 0.9706, 0.7202, 0.3461], ["O", 0.9632, 0.2178, 0.1252], ["B", 0.7662, 0.2355, 0.4963], ["B", 0.321, 0.4252, 0.9115], ["B", 0.1044, 0.6264, 0.9193], ["O", 0.2303, 0.0684, 0.0129], ["O", 0.1223, 0.3107, 0.0331], ["Si", 0.9143, 0.5065, 0.2078], ["O", 0.1959, 0.6697, 0.9568], ["B", 0.9352, 0.0366, 0.6264], ["O", 0.0615, 0.7643, 0.1575], ["O", 0.9631, 0.0357, 0.5182], ["O", 0.8248, 0.2782, 0.5784], ["Si", 0.9353, 0.2545, 0.6431], ["O", 0.026, 0.5992, 0.5202], ["B", 0.9569, 0.8517, 0.6741], ["O", 0.7999, 0.4452, 0.2016], ["O", 0.5304, 0.8098, 0.5373], ["B", 0.4843, 0.3125, 0.416], ["O", 0.5696, 0.332, 0.6857], ["O", 0.9163, 0.3329, 0.956], ["O", 0.226, 0.8651, 0.1111], ["Si", 0.6326, 0.2953, 0.7947], ["B", 0.4678, 0.8986, 0.5576], ["O", 0.3257, 0.7363, 0.3897], ["B", 0.0867, 0.5838, 0.6115], ["B", 0.1166, 0.8548, 0.1354], ["O", 0.2497, 0.1103, 0.4017], ["O", 0.4852, 0.9614, 0.6467], ["O", 0.2126, 0.0894, 0.6015], ["O", 0.338, 0.5454, 0.2964], ["Si", 0.2022, 0.9972, 0.1158], ["O", 0.3851, 0.921, 0.4888], ["O", 0.0774, 0.5158, 0.9128], ["B", 0.2782, 0.6003, 0.9874], ["Si", 0.4553, 0.3082, 0.6236], ["O", 0.3219, 0.5356, 0.9094], ["O", 0.9147, 0.7515, 0.6563], ["O", 0.614, 0.12, 0.9682], ["O", 0.9377, 0.1301, 0.6827], ["Si", 0.5148, 0.9131, 0.7663], ["B", 0.815, 0.7202, 0.6236], ["O", 0.0749, 0.9602, 0.1376], ["O", 0.6, 0.987, 0.8308], ["O", 0.5062, 0.2426, 0.1075], ["O", 0.2328, 0.925, 0.3492], ["O", 0.4363, 0.4337, 0.1584], ["Si", 0.595, 0.2433, 0.0112], ["O", 0.0355, 0.2931, 0.5681], ["O", 0.7831, 0.1328, 0.4586], ["B", 0.6437, 0.3966, 0.4699], ["O", 0.1989, 0.8218, 0.5327], ["Si", 0.7309, 0.3369, 0.1829], ["O", 0.8887, 0.5125, 0.8463], ["O", 0.8534, 0.0357, 0.1757], ["Si", 0.6067, 0.7524, 0.6273], ["O", 0.6535, 0.1651, 0.7853], ["O", 0.2265, 0.3856, 0.5276], ["O", 0.0645, 0.8619, 0.691], ["Si", 0.4978, 0.3304, 0.2054], ["O", 0.8669, 0.8442, 0.1995], ["Si", 0.9465, 0.7428, 0.2183], ["O", 0.1417, 0.6645, 0.6625], ["O", 0.7315, 0.7917, 0.617], ["B", 0.2428, 0.0675, 0.9034], ["O", 0.2976, 0.3693, 0.003], ["Si", 0.2869, 0.8489, 0.4413], ["O", 0.1795, 0.2972, 0.7187], ["O", 0.3074, 0.5582, 0.5037], ["O", 0.7997, 0.6137, 0.5971], ["O", 0.9895, 0.4369, 0.128], ["O", 0.1536, 0.6145, 0.3582], ["O", 0.3848, 0.2224, 0.6912], ["O", 0.8533, 0.9576, 0.3518], ["O", 0.7442, 0.3605, 0.8149], ["B", 0.7005, 0.5699, 0.5728], ["B", 0.2444, 0.0311, 0.3228], ["Si", 0.8907, 0.1567, 0.213], ["B", 0.6225, 0.0902, 0.8612], ["O", 0.3427, 0.3687, 0.8219], ["B", 0.3116, 0.4563, 0.5452], ["O", 0.5604, 0.3115, 0.9039], ["O", 0.8981, 0.9445, 0.6735], ["Si", 0.1331, 0.3644, 0.6176], ["O", 0.3078, 0.595, 0.0925], ["O", 0.2263, 0.9746, 0.8457], ["O", 0.9398, 0.3287, 0.7489], ["Si", 0.2904, 0.2582, 0.7736], ["B", 0.2982, 0.9029, 0.8043], ["O", 0.6857, 0.2951, 0.4522], ["O", 0.4628, 0.2512, 0.5047], ["Si", 0.028, 0.6104, 0.3913], ["O", 0.5626, 0.7921, 0.7445], ["O", 0.6077, 0.6228, 0.604]]}, "structure_after_r2scan": {"lattice_angstrom": [[13.126, -0.132, -0.774], [-0.132, 12.029, 0.131], [-0.774, 0.131, 12.336]], "sites_fractional": [["O", 0.705, 0.4717, 0.5181], ["O", 0.3948, 0.4244, 0.5966], ["O", 0.7826, 0.2509, 0.2588], ["O", 0.2838, 0.8269, 0.7238], ["O", 0.9399, 0.1491, 0.3557], ["O", 0.6957, 0.2962, 0.0657], ["O", 0.8937, 0.6429, 0.1607], ["Si", 0.1803, 0.7979, 0.6446], ["O", 0.432, 0.8757, 0.8412], ["O", 0.3118, 0.1294, 0.8492], ["O", 0.6156, 0.3791, 0.2296], ["O", 0.4616, 0.2727, 0.3032], ["O", 0.5423, 0.4038, 0.4329], ["O", 0.2418, 0.0797, 0.2065], ["B", 0.9745, 0.5706, 0.8772], ["O", 0.1227, 0.4788, 0.6703], ["Si", 0.8828, 0.0665, 0.4372], ["B", 0.2314, 0.114, 0.4913], ["O", 0.0105, 0.6804, 0.864], ["Si", 0.8632, 0.3876, 0.841], ["O", 0.2194, 0.4109, 0.1508], ["Si", 0.2635, 0.6066, 0.3775], ["Si", 0.3174, 0.4957, 0.1744], ["B", 0.8502, 0.9511, 0.257], ["Si", 0.9759, 0.3261, 0.0688], ["O", 0.9561, 0.5086, 0.3254], ["B", 0.1835, 0.3537, 0.059], ["O", 0.9844, 0.7224, 0.3451], ["O", 0.9394, 0.2291, 0.1485], ["B", 0.7653, 0.2303, 0.4976], ["B", 0.3047, 0.4055, 0.9177], ["B", 0.1024, 0.6305, 0.9076], ["O", 0.2216, 0.0739, 0.9952], ["O", 0.0915, 0.2994, 0.0505], ["Si", 0.9031, 0.5136, 0.1995], ["O", 0.1978, 0.6694, 0.9327], ["B", 0.9426, 0.0427, 0.6566], ["O", 0.0421, 0.786, 0.1549], ["O", 0.9559, 0.0398, 0.5472], ["O", 0.8387, 0.2839, 0.5646], ["Si", 0.938, 0.2661, 0.6521], ["O", 0.0476, 0.5827, 0.515], ["B", 0.9792, 0.8543, 0.6742], ["O", 0.7896, 0.4594, 0.1874], ["O", 0.5475, 0.8117, 0.5413], ["B", 0.4853, 0.3065, 0.4087], ["O", 0.569, 0.3302, 0.6735], ["O", 0.8996, 0.3256, 0.9556], ["O", 0.2006, 0.8745, 0.1101], ["Si", 0.6346, 0.298, 0.7892], ["B", 0.4751, 0.8872, 0.5602], ["O", 0.301, 0.7348, 0.3764], ["B", 0.1088, 0.5771, 0.613], ["B", 0.0974, 0.8743, 0.1266], ["O", 0.2453, 0.131, 0.3888], ["O", 0.4855, 0.9461, 0.6546], ["O", 0.2158, 0.0962, 0.5853], ["O", 0.3248, 0.5375, 0.2972], ["Si", 0.1889, 0.0116, 0.1013], ["O", 0.3911, 0.904, 0.4862], ["O", 0.0662, 0.5204, 0.9227], ["B", 0.2705, 0.5957, 0.9811], ["Si", 0.453, 0.3066, 0.615], ["O", 0.3089, 0.519, 0.9183], ["O", 0.9262, 0.7616, 0.6358], ["O", 0.5942, 0.1213, 0.9668], ["O", 0.9372, 0.1416, 0.7061], ["Si", 0.5294, 0.8947, 0.7742], ["B", 0.8256, 0.7297, 0.617], ["O", 0.066, 0.9855, 0.114], ["O", 0.6086, 0.9792, 0.8405], ["O", 0.502, 0.2589, 0.0879], ["O", 0.2347, 0.9392, 0.3433], ["O", 0.4229, 0.4359, 0.1581], ["Si", 0.5878, 0.2499, 0.0038], ["O", 0.0379, 0.2925, 0.5908], ["O", 0.7778, 0.124, 0.4642], ["B", 0.6424, 0.3893, 0.4748], ["O", 0.2032, 0.8268, 0.5214], ["Si", 0.7218, 0.3472, 0.1863], ["O", 0.8818, 0.5231, 0.8524], ["O", 0.8347, 0.0472, 0.1954], ["Si", 0.6277, 0.7518, 0.6349], ["O", 0.6526, 0.1638, 0.7941], ["O", 0.2204, 0.3739, 0.5364], ["O", 0.0827, 0.8636, 0.6739], ["Si", 0.499, 0.3355, 0.1955], ["O", 0.8631, 0.8531, 0.2076], ["Si", 0.944, 0.7542, 0.2182], ["O", 0.158, 0.6667, 0.6601], ["O", 0.7459, 0.7967, 0.6337], ["B", 0.2681, 0.0474, 0.9057], ["O", 0.2418, 0.3434, 0.976], ["Si", 0.2836, 0.8501, 0.4345], ["O", 0.2019, 0.2813, 0.7298], ["O", 0.2892, 0.5543, 0.4991], ["O", 0.806, 0.6238, 0.5785], ["O", 0.9711, 0.4467, 0.1235], ["O", 0.1424, 0.595, 0.3392], ["O", 0.3942, 0.2248, 0.6925], ["O", 0.855, 0.9531, 0.3689], ["O", 0.7434, 0.3646, 0.8003], ["B", 0.7111, 0.5715, 0.5678], ["B", 0.2418, 0.0477, 0.3123], ["Si", 0.8751, 0.1704, 0.236], ["B", 0.6185, 0.0881, 0.8673], ["O", 0.3608, 0.3502, 0.8516], ["B", 0.3016, 0.45, 0.5435], ["O", 0.5715, 0.3236, 0.8911], ["O", 0.933, 0.9451, 0.7113], ["Si", 0.145, 0.3546, 0.6311], ["O", 0.2995, 0.601, 0.0901], ["O", 0.2703, 0.9398, 0.8759], ["O", 0.933, 0.3504, 0.7503], ["Si", 0.3151, 0.2437, 0.7809], ["B", 0.3282, 0.8822, 0.8122], ["O", 0.6757, 0.2824, 0.4638], ["O", 0.4497, 0.2504, 0.4947], ["Si", 0.0328, 0.6023, 0.3856], ["O", 0.5881, 0.7807, 0.7508], ["O", 0.6296, 0.6196, 0.6079]]}, "run_times": ["r²SCAN and HSE06 on the channel's crystal in our DFT code (4 atoms): 11 s on 16 vCPUs (Intel Xeon).", "melt, quench and vibrations of the glass with PET-MAD, 6 runs (121 atoms): 1,122 to 1,188 s each on 4 vCPUs (Intel Xeon).", "r²SCAN relaxation of the glass in our DFT code, 6 runs (121 atoms): 136 to 361 s each on 16 vCPUs (AMD EPYC, Intel Xeon).", "levels of the glass in our DFT code, once with HSE06 and twice with dielectric-dependent PBE0, 6 runs (121 atoms): 180 to 384 s each on 16 vCPUs (AMD EPYC, Intel Xeon).", "melt and quench of the insulator on the channel with PET-MAD, 10 runs (309 atoms): 1,429 to 2,361 s each on 16 vCPUs (AMD EPYC).", "r²SCAN relaxation of the stack in our DFT code, 10 runs (399 atoms): 293 to 725 s each on 16 vCPUs (AMD EPYC, Intel Xeon)."]}